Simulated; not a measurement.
{"formula": "BaFeF4", "space_group": "Cmc2_1", "property": "the electronic and static permittivities, Born charges and optical vibrations at Γ", "method": {"name": "the dielectric response, starting from the crystal as relaxed in HSE06+D3", "program": "our DFT code", "as_run": ["Our DFT code calculated the response to a field and the vibrations at Γ by perturbation theory in HSE06+D3, for the relaxed crystal, in its magnetic order and averaged over that order's domains. The force constants come from a coarser k-mesh than usual, on which soft polar vibrations come out too soft."], "in_general": "Perturbation theory gives the electronic permittivity and, except in most magnets, the Born charges. Where it can't take the ground state's functional, another stands in. Harmonic vibrations give the ions' part. Against measurements, r²SCAN's electronic permittivity was typically 5% off (HSE06's 2%), at worst 31% high or 66% low, and the top frequency 3%. Across 120 crystals, r²SCAN's static permittivity was typically 4% off below 20, and 21% above. Our DFT code gives the electrons' response and force constants. A repeat uses VASP. Our own scripts take slopes where runs give only forces or Berry phases, impose symmetry and sum rules, find the modes, and apply Gonze and Lee's formulas."}, "notes": ["Our DFT code calculated the response to a field and the vibrations at Γ by perturbation theory in HSE06+D3, for the relaxed crystal, in its magnetic order and averaged over that order's domains. The force constants come from a coarser k-mesh than usual, on which soft polar vibrations come out too soft."], "caution": "Some of these results are doubtful; see the notes after them.", "structure": {"cell": {"a": 4.259, "b": 14.867, "c": 5.709}, "sites": [["Ba", "4a", 0, 0.1516, 0], ["Fe", "4a", 0, 0.4129, 0.0366], ["F", "4a", 0, 0.083, 0.5419], ["F", "4a", 0, 0.3021, 0.2385], ["F", "4a", 0, 0.3259, 0.7631], ["F", "4a", 0, 0.4679, 0.3878]], "relaxed_in": "HSE06+D3", "starting_structure": "a measured one from the Crystallography Open Database"}, "values": {"electronic_permittivity": null, "static_permittivity": null, "refractive_index": null, "birefringence": null, "lowest_optical_vibration_at_Γ_in_cm⁻¹": null, "highest_vibration_at_Γ_without_the_longitudinal_shift_in_cm⁻¹": null, "highest_vibration_at_Γ_with_the_longitudinal_shift_in_cm⁻¹": null}, "notes_on_the_results": {"notes": ["This tool's values are printed only as calculated, and are too unsure to count as results. It has a soft vibration that may be polar, which may need a finer k-mesh than is used for a cell of this size.", "Electronic permittivity ε∞, with the ions held: 2.42 along a, 2.31 along b and 2.38 along c, with a mean of 2.37. Well below the gap and above the vibrations, the mean gives a refractive index of 1.539, and the birefringence is 0.038.", "Born charges in e, as means over directions: Ba +2.67 (principal values +2.34, +2.78 and +2.89), Fe +2.24, F1 −1.21 (principal values −1.75, −1.05 and −0.82), F2 −1.26, F3 −1.26 (principal values −1.48, −1.23 and −1.06), F4 −1.19 (principal values −1.65, −1.00 and −0.92). For a shift and a field along c they are +2.68, +2.21, −1.01, −1.23, −1.44 and −1.21.", "Static permittivity, with the ions free and the cell held: 8.11 along a, 14.0 along b and 10.2 along c, with a mean of 10.8. Of the 8.41 that the ions add to the mean, 2.38 comes from the vibration at 59 cm⁻¹ (kinetic energy 63% Ba and 28% F), 1.21 from that at 212 cm⁻¹ (70% F and 26% Fe) and 0.74 from that at 88 cm⁻¹ (50% F, 30% Ba and 20% Fe). The polar vibrations' mean frequency, weighted by what each adds and taken over inverse squares, is 90 cm⁻¹.", "Optical vibrations at Γ, without the longitudinal shift, run from 59 to 490 cm⁻¹, and number 33. The lowest one's kinetic energy is 63% Ba and 28% F, and the highest one's 92% F. With the field that a long polar wave brings, the highest frequency in any direction is 524 cm⁻¹, and that vibration's kinetic energy is 75% F and 24% Fe."], "on_the_method": {"caveats": ["This tool's values are printed only as calculated, and are too unsure to count as results. It has a soft vibration that may be polar, which may need a finer k-mesh than is used for a cell of this size."]}}, "run_times": {"this_calculation": ["Our DFT code, HSE06+D3 DFPT Γ-point phonons with their ground state (24 atoms, 12 k-points, spin-polarised): 2.2 h on 32 vCPUs (AMD EPYC).", "Our DFT code, HSE06 single point (24 atoms, 24 k-points, spin-polarised): 59 s on 16 vCPUs (AMD EPYC).", "Our DFT code, HSE06 DFPT permittivity and Born charges with their ground state (24 atoms, 24 k-points, spin-polarised): 28 min on 32 vCPUs (AMD EPYC).", "Together these used 84 vCPU-hours."]}}